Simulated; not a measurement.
{"material": "amorphous Zr₇₉Si₂₁ oxide", "family": "optical oxide films and glasses", "design": {"base": "Zr", "second": "Si", "second_percent": 21, "third": null, "third_percent": 0, "fourth": null, "fourth_percent": 0}, "nominal_atomic_percent": {"O": 66.67, "Si": 7.0, "Zr": 26.33}, "method": "One cell of this glass, which learned potentials quenched from the melt and DFT then relaxed. One cell's values scatter about the glass's. Springs kept the hot anions from pairing. So fast a quench leaves more disorder than a real glass has, and the composition may really crystallise or unmix. VASP then calculated the cells in r²SCAN+rVV10 at one k-point, without spin. A cell counts as relaxed if no force is over 0.15 eV/Å. A learned potential proposes how the ions follow a strain or a field, and directions in which it slides are pinned. That can leave one cell's modulus a fifth too high. The moduli are Voigt's averages, an upper bound. Neighbours are counted within 1.32 times the cation's usual distance to its three nearest anions, and their means are over the cations. The mean bond length averages each kind of bond's median. The formation energy is from the elements' crystals and molecules, whose runs had their own cutoff and k-meshes, with no correction. The electrons' responses are plain r²SCAN's. The spectrum is of independent electrons on a finer mesh, with the empty bands raised by HSE06's shift. Tauc's line is fitted where α is 30,000 to 200,000 per cm, and no gap is given where it ends well below the cells' lowest transitions. The index is at 633 nm, from ε∞ in a finite field, with that spectrum's dispersion.", "check_against_measurements": {"summary": "Against measurements on dense films and bulk glasses of oxides and oxynitrides, this method's mean error, and its root-mean-square error in a change, were: density 1% low and 5% (45 cases); Young's modulus 18% low and 21% (29 cases); index 1% high and 3% (34 cases); dielectric constant κ 3% low and 37% (76 cases); Tauc gap 13% low and 23% (31 cases, and 1 with no value). Over amorphous materials of all sorts, they were 1% high and 2% for 50 bond lengths, and 1% high and 13% for 53 coordination numbers. No formation energy or thermal conductivity was compared.", "properties": {"density": {"bar": "met", "least_change_taken_as_resolved": "12%"}, "Young's modulus": {"bar": "missed, with an error in a change of 21% (23% among films), against a bar of 11% and 64% for predicting no change", "least_change_taken_as_resolved": "26%"}, "refractive index": {"bar": "missed, with an error in a change of 4.1% among films, against a bar of 3.5% and 19% for predicting no change", "least_change_taken_as_resolved": "7%"}, "dielectric constant κ": {"bar": "missed, with an error in a change of 37% (45% among films), against a bar of 15% and 90% for predicting no change", "least_change_taken_as_resolved": "57%"}, "Tauc gap": {"bar": "missed, with an error in a change of 23%, against a bar of 9% and 39% for predicting no change", "least_change_taken_as_resolved": "26%"}, "mean bond length": {"bar": "missed, with an error in a change of 2.7% among films, against a bar of 2% and 22% for predicting no change", "least_change_taken_as_resolved": "4%"}, "mean coordination number": {"bar": "missed, with an error in a change of 13% (15% among films), against a bar of 10% and 69% for predicting no change", "least_change_taken_as_resolved": "17%"}}}, "known_limit": "In the comparison with measurements, five of nine films with much La or Zr had a calculated κ of 1.6 to 1.8 times the measured one, though two of LaLuO₃ had a third too little. So a rise in κ that comes from adding either may not be real.", "atoms_in_the_cell": {"O": 68, "Si": 7, "Zr": 27}, "density_g_per_cm3": 4.949, "youngs_modulus_gpa": 118.049, "mean_coordination": 6.0, "mean_bond_length_angstrom": 2.06, "formation_energy_ev_per_atom": -3.499, "static_dielectric_constant": 19.974, "refractive_index": 2.079, "tauc_gap_ev": 5.313, "bulk_modulus_gpa": 114.934, "shear_modulus_gpa": 44.419, "electronic_dielectric_constant": 4.184, "hse06_gap_between_levels_at_gamma_ev": 5.062, "failures": [], "structure_from_the_learned_potential": {"cubic_cell_side_angstrom": 10.826, "positions_angstrom": {"O": [[9.501, 3.894, 8.023], [8.466, 10.811, 1.201], [1.419, 2.74, 5.288], [5.891, 4.276, 4.557], [9.859, 0.412, 7.662], [6.242, 4.792, 1.045], [5.722, 8.899, 6.07], [7.874, 4.646, 3.009], [6.34, 5.337, 8.466], [8.913, 1.97, 2.939], [4.373, 0.609, 6.861], [10.229, 3.734, 0.607], [2.829, 0.449, 3.754], [6.741, 9.995, 3.795], [1.057, 8.66, 5.886], [10.756, 4.522, 3.949], [9.335, 8.982, 2.889], [3.554, 4.107, 5.786], [1.822, 3.53, 8.267], [3.557, 9.236, 1.868], [3.437, 7.686, 7.007], [7.857, 10.062, 9.627], [5.397, 0.187, 9.287], [1.486, 6.602, 3.81], [3.97, 3.297, 1.932], [6.877, 2.883, 6.475], [2.004, 3.543, 0.06], [8.595, 9.142, 5.668], [2.088, 7.401, 9.064], [1.644, 0.548, 6.864], [6.298, 2.5, 2.388], [5.384, 2.576, 10.612], [7.709, 1.822, 9.05], [2.772, 1.301, 1.229], [7.827, 5.468, 6.284], [7.678, 7.742, 7.842], [4.881, 7.018, 1.587], [5.417, 6.466, 5.879], [10.684, 5.893, 9.522], [3.159, 9.717, 8.603], [9.304, 6.732, 4.515], [6.949, 8.568, 0.798], [7.936, 3.016, 0.513], [7.935, 0.995, 5.195], [1.154, 9.21, 3.222], [3.714, 5.568, 3.398], [7.249, 0.016, 7.397], [1.07, 5.486, 6.169], [1.594, 3.321, 2.747], [2.955, 1.329, 8.973], [5.413, 1.563, 4.514], [5.446, 0.047, 1.703], [7.896, 6.029, 10.382], [1.121, 9.938, 10.607], [9.985, 6.458, 1.47], [4.834, 7.845, 9.373], [1.47, 7.59, 1.253], [3.877, 8.241, 4.374], [0.247, 1.096, 1.946], [0.028, 8.928, 8.437], [4.135, 5.231, 10.069], [9.884, 6.772, 7.131], [4.499, 3.22, 7.865], [9.282, 3.102, 5.381], [10.756, 1.688, 9.808], [10.557, 0.462, 4.551], [9.488, 8.602, 10.793], [6.588, 7.262, 3.601]], "Si": [[3.477, 8.117, 8.621], [6.374, 3.127, 0.897], [4.547, 7.822, 5.782], [4.042, 0.253, 8.411], [8.196, 9.46, 0.311], [2.47, 2.907, 1.476], [6.951, 0.425, 8.959]], "Zr": [[8.611, 2.061, 7.168], [3.783, 3.359, 9.706], [2.759, 2.458, 6.818], [1.47, 10.406, 4.981], [7.503, 7.379, 5.452], [0.992, 7.255, 7.186], [5.725, 6.309, 10.321], [8.683, 4.988, 1.187], [5.651, 8.987, 2.281], [9.593, 1.709, 0.721], [8.353, 5.877, 8.381], [5.743, 5.527, 2.978], [8.948, 9.303, 7.587], [0.83, 0.109, 8.734], [0.278, 3.87, 9.517], [8.722, 10.673, 3.561], [4.484, 1.377, 2.702], [10.804, 2.43, 3.779], [10.582, 7.463, 3.071], [2.973, 7.392, 2.659], [5.586, 4.471, 6.625], [9.881, 5.102, 5.651], [7.326, 2.868, 4.238], [1.826, 10.331, 1.643], [0.364, 7.697, 10.462], [6.126, 0.061, 5.615], [2.099, 4.699, 4.44]]}}, "structure_relaxed_by_dft": {"cubic_cell_side_angstrom": 10.793, "positions_angstrom": {"O": [[9.487, 3.867, 7.978], [8.438, 10.768, 1.22], [1.394, 2.736, 5.288], [5.874, 4.274, 4.544], [9.844, 0.385, 7.639], [6.242, 4.771, 1.004], [5.696, 8.878, 6.086], [7.855, 4.625, 2.996], [6.32, 5.318, 8.451], [8.898, 1.959, 2.917], [4.369, 0.594, 6.853], [10.211, 3.718, 0.599], [2.822, 0.452, 3.72], [6.72, 9.939, 3.795], [0.972, 8.606, 5.832], [10.708, 4.546, 3.913], [9.34, 8.948, 2.891], [3.551, 4.077, 5.768], [1.853, 3.532, 8.245], [3.54, 9.196, 1.783], [3.373, 7.699, 6.963], [7.847, 10.027, 9.605], [5.378, 0.153, 9.279], [1.482, 6.627, 3.882], [3.993, 3.402, 1.957], [6.867, 2.861, 6.448], [2.007, 3.607, 0.074], [8.541, 9.108, 5.655], [2.087, 7.342, 9.048], [1.655, 0.515, 6.822], [6.288, 2.514, 2.371], [5.343, 2.537, 10.586], [7.691, 1.812, 9.017], [2.806, 1.387, 1.226], [7.772, 5.443, 6.269], [7.628, 7.713, 7.851], [4.86, 6.984, 1.551], [5.36, 6.454, 5.878], [10.632, 5.869, 9.46], [3.109, 9.687, 8.586], [9.238, 6.706, 4.497], [6.919, 8.53, 0.794], [7.924, 2.987, 0.49], [7.928, 0.978, 5.184], [1.206, 9.144, 3.146], [3.68, 5.596, 3.424], [7.231, 10.792, 7.379], [1.039, 5.445, 6.189], [1.61, 3.342, 2.771], [2.935, 1.323, 8.951], [5.401, 1.568, 4.51], [5.432, 0.057, 1.737], [7.881, 6.036, 10.353], [1.142, 9.881, 10.599], [9.936, 6.44, 1.458], [4.834, 7.847, 9.305], [1.482, 7.388, 1.239], [3.874, 8.295, 4.349], [0.274, 1.105, 1.945], [0.042, 8.879, 8.423], [4.13, 5.243, 10.023], [9.814, 6.778, 7.091], [4.51, 3.184, 7.843], [9.264, 3.087, 5.346], [10.751, 1.677, 9.777], [10.542, 0.439, 4.517], [9.476, 8.578, 10.784], [6.515, 7.209, 3.588]], "Si": [[3.451, 8.087, 8.59], [6.362, 3.11, 0.866], [4.512, 7.821, 5.76], [4.024, 0.241, 8.403], [8.176, 9.421, 0.321], [2.494, 2.991, 1.49], [6.928, 0.412, 8.937]], "Zr": [[8.598, 2.032, 7.13], [3.766, 3.376, 9.662], [2.766, 2.434, 6.789], [1.472, 10.335, 4.949], [7.446, 7.356, 5.429], [0.968, 7.228, 7.176], [5.724, 6.336, 10.297], [8.657, 4.964, 1.177], [5.611, 8.945, 2.279], [9.58, 1.7, 0.716], [8.329, 5.845, 8.358], [5.669, 5.467, 2.933], [8.919, 9.238, 7.573], [0.847, 0.082, 8.701], [0.285, 3.852, 9.471], [8.699, 10.636, 3.55], [4.482, 1.422, 2.7], [10.778, 2.438, 3.778], [10.547, 7.413, 3.075], [2.931, 7.394, 2.65], [5.583, 4.457, 6.609], [9.82, 5.091, 5.633], [7.311, 2.87, 4.218], [1.848, 10.376, 1.629], [0.368, 7.638, 10.446], [6.111, 0.06, 5.603], [2.08, 4.714, 4.456]]}}, "run_times": ["melt and quench on the learned potential PET-MAD-S 1.6 (with VASP's single points, to correct its pressure), 6 runs (99 to 102 atoms): 4,389 to 5,140 s each on 4 vCPUs (AMD EPYC).", "r²SCAN+rVV10 relaxation in VASP, 6 runs (99 to 102 atoms): 283 to 779 s each on 16 vCPUs (AMD EPYC, Intel Xeon).", "r²SCAN response to a field in VASP, 4 runs (99 to 102 atoms): 1,019 to 2,100 s each on 16 vCPUs (AMD EPYC, Intel Xeon).", "r²SCAN+rVV10 force constants in VASP, 4 runs (99 to 102 atoms): 545 to 662 s each on 16 vCPUs (AMD EPYC).", "r²SCAN+rVV10 elastic constants in VASP, 6 runs (99 to 102 atoms): 671 to 1,063 s each on 16 vCPUs (AMD EPYC, Intel Xeon).", "HSE06 levels in VASP, 4 runs (99 to 102 atoms): 250 to 299 s each on 16 vCPUs (AMD EPYC).", "r²SCAN optical spectrum in VASP, 4 runs (99 to 102 atoms): 517 to 1,470 s each on 16 vCPUs (AMD EPYC)."]}